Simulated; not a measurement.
{"material": "Y₂C on AlN(10-10)", "family": "contacts to nitride semiconductors", "design": {"semiconductor": "AlN", "face": "(10-10)", "contact": "Y2C"}, "name": "Y₂C on AlN(10-10)", "semiconductor": "AlN", "semiconductor_face": "(10-10)", "contact": "Y2C", "contact_structure": "relaxed from COD 1531888", "contact_space_group": "R-3m", "spin": "none, so any magnetic order is left out", "terminating_element": null, "segregated_element": null, "method": "Periodic cells of alternating semiconductor and contact, each with two interfaces and its own orientation of the contact, which takes the strain. The learned potential PET-MAD chose each cell's endings and arrangement. Our DFT code then relaxed all but the semiconductor's middle in r²SCAN (with that build's own PAW datasets, at 510 eV). That build's own runs of the bulk crystals set its energies and levels against tables of the crystals' lattices, energies of formation and HSE06 band edges. Those tables and the comparison with measurements were made beforehand, with older builds of our DFT code. The potential searched the cell twice, on slabs with 6 and with 12 Å of the contact, and the first structure was kept unless the second was over 0.02 J/m² lower by that potential. A barrier joins r²SCAN's Fermi level to the bulk's HSE06 band edges through the electrostatic potential in that middle, with spin–orbit coupling in the valence edge. It and the interface energy are means of the cell's two interfaces. The interface energy is against the bulk semiconductor and the strained contact, whose strain energy is the learned potential's, at the chemical potentials given, which are in the middle of any range that is left free, and against the pure element for any added atoms. That with no reservoir has each cell at the potentials that favour it least, of those that the two crystals allow. A relaxation has settled once its forces are under 0.12 eV/Å and the next step promises under 0.03 eV, or once they are under 0.35 eV/Å and two steps have gained under 0.03 eV.", "check_against_measurements": {"summary": "This method failed its comparison with measurements on such contacts. Against published electron barriers of 13 contacts on GaN and AlN, it was 1.16 eV off (root mean square), though studies of n-type and p-type layers differ by more than that among themselves. Within one study, the difference between two contacts was 1.00 eV off, which is worse than the 0.42 eV of predicting none. AlGaN₂, BN, most compounds and interface energies are unchecked. That comparison came before the search was made to favour stoichiometric faces, and a rerun of most of its cases was still worse than predicting none. The calculated gaps of GaN and AlN are 3.15 and 5.61 eV, against a measured 3.43 (Liu et al., MRS Proceedings) and 6.02 (Physical Review B 82, 075208, 2010). So these values are this method's, and aren't known to be a real contact's.", "properties": {}}, "notes": ["with one cell, the barrier is that of the arrangement found, and another search could give a different one", "every interface is clean and at 0 K; the search lets the outer 3 to 4 Å of each crystal mix, which for a reactive metal can take up most or all of the contact, as that may be only 11 Å thick", "the search is short and can miss the lowest arrangement, and the barriers have no image lowering or band bending", "the k-mesh is shifted to leave out the zone's centre, so states at a band's very edge aren't sampled; a negative barrier means that the Fermi level lies in the band, and its size is rough", "VASP supplied the band edges' small steps from the k-mesh to the true extrema, and the spin–orbit shift", "in choosing the cells, any more or less N than a stoichiometric face has was priced at whichever end of the semiconductor's range of chemical potentials favours it least"], "electron_barrier_eV": 2.53, "hole_barrier_eV": 3.08, "hse06_band_gap_eV": 5.61, "interface_energy_J_per_m2": 1.08, "interface_energy_with_no_reservoir_J_per_m2": 1.78, "values_are": "means over the cells", "cells_without_a_result": 0, "barrier_standard_error_eV": 0.27, "barrier_standard_error_is": "from the 0.27 eV by which such a contact's cells usually scatter", "chemical_potentials_against_the_elements_eV": {"Al": -1.63, "N": -1.63, "Y": -0.35, "C": -0.71}, "cells": [{"contact_face": "(10-11)", "contact_strains_percent": [-3.3, -5.3], "area_angstrom2": 61.8, "formula": "C12Al70N72Y30", "electron_barrier_eV": 2.53, "hole_barrier_eV": 3.08, "interface_energy_J_per_m2": 1.08, "k_mesh": [4, 4, 1], "largest_force_eV_per_angstrom": 0.073, "relaxation_settled": true, "thickest_mixed_layer_angstrom": 0.0, "contact_atoms": 42, "contact_atoms_over_3.6_angstrom_from_the_semiconductors": 30, "structure_from_the_learned_potential": {"lattice_angstrom": [[-6.212, 0.0, 0.0], [-3.106, -9.947, 0.0], [-1.116, 1.614, 39.598]], "species": ["Y", "Y", "Y", "C", "C", "C", "Y", "Y", "Y", "Y", "Y", "Y", "N", "N", "N", "Al", "Al", "N", "Al", "Al", "N", "Al", "N", "N", "Al", "N", "Al", "N", "Al", "N", "Al", "N", "Al", "Al", "N", "N", "N", "N", "N", "Al", "Al", "Al", "Al", "Al", "N", "Al", "N", "Al", "N", "Al", "N", "Al", "N", "Al", "N", "Al", "N", "Al", "N", "Al", "N", "Al", "N", "Al", "N", "Al", "N", "Al", "N", "Al", "N", "Al", "N", "Al", "N", "Al", "N", "Al", "N", "Al", "N", "Al", "N", "Al", "N", "Al", "N", "Al", "N", "Al", "N", "Al", "N", "Al", "N", "Al", "N", "Al", "N", "Al", "N", "Al", "N", "Al", "N", "Al", "N", "Al", "N", "Al", "N", "Al", "N", "Al", "N", "Al", "N", "Al", "N", "Al", "N", "Al", "N", "Al", "Al", "Al", "Al", "N", "N", "N", "N", "N", "Al", "Al", "Al", "N", "Al", "N", "N", "Al", "Al", "N", "N", "N", "Al", "N", "Al", "Al", "Al", "Al", "N", "N", "N", "N", "Y", "Y", "Y", "Y", "Y", "Y", "C", "C", "C", "Y", "Y", "Y", "Y", "Y", "Y", "C", "C", "C", "Y", "Y", "Y", "Y", "Y", "Y", "C", "C", "C", "Y", "Y", "Y"], "cartesian_positions_angstrom": [[-3.405, -6.446, -16.005], [-4.495, -9.866, -16.016], [-2.329, -3.262, -15.987], [-7.604, -5.333, -15.205], [-6.591, -1.999, -15.106], [-2.735, -8.52, -14.932], [-5.762, -4.165, -14.387], [-4.861, -0.592, -14.042], [-7.327, -7.111, -13.601], [-4.269, -8.143, -13.072], [-1.548, -1.774, -12.994], [-3.127, -4.769, -11.79], [-3.08, -7.037, -11.441], [-6.201, -6.931, -11.336], [-3.081, -1.971, -11.252], [-6.236, -5.013, -11.224], [-3.136, -0.009, -11.215], [-6.264, -1.894, -11.23], [-6.176, -0.027, -11.104], [-7.763, -7.473, -10.372], [-4.665, -9.312, -10.34], [-4.69, -2.479, -10.348], [-4.722, -4.366, -10.331], [-1.518, -4.385, -10.294], [-4.653, -7.394, -10.312], [-7.741, -9.373, -10.273], [-1.541, -2.519, -10.208], [-7.767, -6.879, -8.578], [-4.664, -4.943, -8.529], [-4.652, -6.848, -8.545], [-7.77, -4.986, -8.515], [-4.664, -1.903, -8.539], [-1.558, 0.022, -8.495], [-4.65, -0.008, -8.473], [-1.557, -1.872, -8.488], [-3.108, -4.379, -7.633], [-3.107, -9.344, -7.628], [-6.219, -4.383, -7.621], [-6.208, -9.34, -7.619], [-6.215, -7.443, -7.632], [-3.099, -7.447, -7.63], [-3.117, -2.484, -7.608], [-6.207, -2.487, -7.604], [-3.106, -4.961, -5.822], [-3.104, -6.86, -5.846], [-6.212, -4.963, -5.819], [-6.213, -6.862, -5.846], [-3.107, -9.932, -5.816], [-6.21, -1.884, -5.832], [-6.21, -9.932, -5.813], [-3.109, -1.884, -5.834], [-4.659, -7.446, -4.931], [-4.659, -9.345, -4.931], [-7.765, -7.446, -4.931], [-7.765, -9.345, -4.931], [-1.553, -2.472, -4.931], [-1.553, -4.371, -4.931], [-4.659, -2.472, -4.931], [-4.659, -4.371, -4.931], [-1.553, -4.959, -3.138], [-7.765, -6.858, -3.138], [-4.659, -4.959, -3.138], [-4.659, -6.858, -3.138], [-7.765, -9.932, -3.138], [-4.659, -1.885, -3.138], [-4.659, -9.932, -3.138], [-1.553, -1.885, -3.138], [-3.106, -7.446, -2.242], [-3.106, -9.345, -2.242], [-6.212, -7.446, -2.242], [-6.212, -9.345, -2.242], [-6.212, -2.472, -2.242], [-6.212, -4.371, -2.242], [-3.106, -2.472, -2.242], [-3.106, -4.371, -2.242], [-6.212, -4.959, -0.448], [-6.212, -6.858, -0.448], [-3.106, -4.959, -0.448], [-3.106, -6.858, -0.448], [-6.212, -9.932, -0.448], [-3.106, -1.885, -0.448], [-3.106, -9.932, -0.448], [-6.212, -1.885, -0.448], [-7.765, -7.446, 0.448], [-7.765, -9.345, 0.448], [-4.659, -7.446, 0.448], [-4.659, -9.345, 0.448], [-4.659, -2.472, 0.448], [-4.659, -4.371, 0.448], [-1.553, -2.472, 0.448], [-1.553, -4.371, 0.448], [-4.659, -4.959, 2.242], [-4.659, -6.858, 2.242], [-1.553, -4.959, 2.242], [-7.765, -6.858, 2.242], [-4.659, -9.932, 2.242], [-1.553, -1.885, 2.242], [-7.765, -9.932, 2.242], [-4.659, -1.885, 2.242], [-6.212, -7.446, 3.138], [-6.212, -9.345, 3.138], [-3.106, -7.446, 3.138], [-3.106, -9.345, 3.138], [-3.106, -2.472, 3.138], [-3.106, -4.371, 3.138], [-6.212, -2.472, 3.138], [-6.212, -4.371, 3.138], [-3.106, -4.959, 4.931], [-3.106, -6.858, 4.931], [-6.212, -4.959, 4.931], [-6.212, -6.858, 4.931], [-3.106, -9.932, 4.931], [-6.212, -1.885, 4.931], [-6.212, -9.932, 4.931], [-3.106, -1.885, 4.931], [-4.658, -7.446, 5.818], [-4.66, -9.345, 5.844], [-7.766, -7.446, 5.817], [-7.765, -9.344, 5.841], [-1.551, -2.47, 5.821], [-1.548, -4.37, 5.835], [-4.66, -2.473, 5.819], [-4.664, -4.372, 5.835], [-7.745, -4.958, 7.611], [-4.672, -4.959, 7.613], [-4.659, 0.004, 7.619], [-1.555, 0.008, 7.626], [-4.661, -1.889, 7.62], [-4.655, -6.86, 7.628], [-1.543, -1.885, 7.629], [-7.768, -6.857, 7.626], [-3.102, -4.353, 8.475], [-6.213, -7.451, 8.49], [-3.104, -7.456, 8.5], [-3.099, -2.451, 8.509], [-3.108, -9.345, 8.543], [-6.209, -2.494, 8.521], [-6.217, -9.347, 8.551], [-6.208, -4.392, 8.574], [-3.086, -4.938, 10.2], [-6.178, -0.027, 10.294], [-6.214, -6.874, 10.298], [-6.153, -1.892, 10.3], [-3.139, -1.862, 10.308], [-3.151, 0.01, 10.337], [-3.113, -6.866, 10.332], [-6.216, -4.967, 10.4], [-4.635, -2.525, 11.178], [-4.707, -7.46, 11.188], [-7.725, -7.473, 11.218], [-4.6, -4.43, 11.284], [-1.6, -4.541, 11.308], [-7.8, -9.362, 11.326], [-4.669, -9.449, 11.333], [-1.526, -2.348, 11.774], [-3.034, -5.404, 12.904], [-3.326, -8.988, 13.13], [-6.514, -9.834, 13.662], [-5.866, -6.479, 14.124], [-4.929, -2.921, 14.314], [-4.888, -8.504, 14.986], [-4.081, -5.091, 15.061], [-3.071, -1.767, 15.153], [-2.157, -3.845, 15.948], [-1.082, -0.659, 15.99], [-3.092, -7.172, 16.012], [-5.131, -4.782, 17.294], [-6.078, -8.14, 17.202], [-4.064, -1.417, 17.32], [-2.133, -0.226, 18.216], [-3.21, -3.544, 18.2], [-4.238, -6.873, 18.192], [-3.375, -8.937, 19.161], [-1.315, -2.324, 19.134], [-2.368, -5.637, 19.133], [-5.331, -6.484, 20.426], [-6.337, -9.785, 20.449], [-4.282, -3.153, 20.439], [-2.378, -1.93, 21.366], [-3.458, -5.257, 21.365], [-4.46, -8.542, 21.396], [-6.674, -0.687, 22.276], [-7.74, -4.064, 22.238], [-8.849, -7.28, 22.413]]}, "structure_relaxed_in_r2scan": {"lattice_angstrom": [[-6.212, 0.0, 0.0], [-3.106, -9.947, 0.0], [-1.196, 1.398, 39.719]], "species": ["Y", "Y", "Y", "C", "C", "C", "Y", "Y", "Y", "Y", "Y", "Y", "N", "N", "N", "Al", "Al", "N", "Al", "Al", "N", "Al", "N", "N", "Al", "N", "Al", "N", "Al", "N", "Al", "N", "Al", "Al", "N", "N", "N", "N", "N", "Al", "Al", "Al", "Al", "Al", "N", "Al", "N", "Al", "N", "Al", "N", "Al", "N", "Al", "N", "Al", "N", "Al", "N", "Al", "N", "Al", "N", "Al", "N", "Al", "N", "Al", "N", "Al", "N", "Al", "N", "Al", "N", "Al", "N", "Al", "N", "Al", "N", "Al", "N", "Al", "N", "Al", "N", "Al", "N", "Al", "N", "Al", "N", "Al", "N", "Al", "N", "Al", "N", "Al", "N", "Al", "N", "Al", "N", "Al", "N", "Al", "N", "Al", "N", "Al", "N", "Al", "N", "Al", "N", "Al", "N", "Al", "N", "Al", "N", "Al", "Al", "Al", "Al", "N", "N", "N", "N", "N", "Al", "Al", "Al", "N", "Al", "N", "N", "Al", "Al", "N", "N", "N", "Al", "N", "Al", "Al", "Al", "Al", "N", "N", "N", "N", "Y", "Y", "Y", "Y", "Y", "Y", "C", "C", "C", "Y", "Y", "Y", "Y", "Y", "Y", "C", "C", "C", "Y", "Y", "Y", "Y", "Y", "Y", "C", "C", "C", "Y", "Y", "Y"], "cartesian_positions_angstrom": [[-3.41, -6.323, -16.076], [-4.481, -9.716, -16.099], [-2.324, -3.123, -16.101], [-7.616, -5.182, -15.3], [-6.643, -1.854, -15.128], [-2.754, -8.375, -14.971], [-5.757, -3.996, -14.46], [-4.884, -0.435, -14.156], [-7.334, -6.93, -13.68], [-4.282, -8.062, -13.086], [-1.559, -1.727, -13.018], [-3.112, -4.728, -11.759], [-3.089, -7.002, -11.424], [-6.192, -6.925, -11.344], [-3.069, -1.968, -11.204], [-6.231, -5.0, -11.282], [-3.12, -0.019, -11.189], [-6.268, -1.88, -11.207], [-6.179, -0.011, -11.154], [-7.756, -7.467, -10.405], [-4.662, -9.308, -10.322], [-4.7, -2.466, -10.349], [-4.735, -4.354, -10.328], [-1.493, -4.388, -10.28], [-4.658, -7.393, -10.321], [-7.742, -9.373, -10.278], [-1.524, -2.522, -10.212], [-7.765, -6.882, -8.577], [-4.667, -4.94, -8.546], [-4.653, -6.842, -8.54], [-7.765, -4.988, -8.532], [-4.664, -1.896, -8.523], [-1.552, 0.022, -8.51], [-4.652, -0.001, -8.491], [-1.553, -1.871, -8.476], [-3.107, -4.378, -7.634], [-3.105, -9.341, -7.623], [-6.217, -4.384, -7.613], [-6.206, -9.341, -7.617], [-6.215, -7.443, -7.643], [-3.098, -7.443, -7.642], [-3.115, -2.482, -7.616], [-6.207, -2.487, -7.607], [-3.107, -4.96, -5.835], [-3.104, -6.86, -5.842], [-6.212, -4.964, -5.828], [-6.213, -6.863, -5.841], [-3.107, -9.931, -5.826], [-6.21, -1.882, -5.824], [-6.21, -9.932, -5.824], [-3.108, -1.885, -5.827], [-4.659, -7.446, -4.931], [-4.659, -9.345, -4.931], [-7.765, -7.446, -4.931], [-7.765, -9.345, -4.931], [-1.553, -2.472, -4.931], [-1.553, -4.371, -4.931], [-4.659, -2.472, -4.931], [-4.659, -4.371, -4.931], [-1.553, -4.959, -3.138], [-7.765, -6.858, -3.138], [-4.659, -4.959, -3.138], [-4.659, -6.858, -3.138], [-7.765, -9.932, -3.138], [-4.659, -1.885, -3.138], [-4.659, -9.932, -3.138], [-1.553, -1.885, -3.138], [-3.106, -7.446, -2.242], [-3.106, -9.345, -2.242], [-6.212, -7.446, -2.242], [-6.212, -9.345, -2.242], [-6.212, -2.472, -2.242], [-6.212, -4.371, -2.242], [-3.106, -2.472, -2.242], [-3.106, -4.371, -2.242], [-6.212, -4.959, -0.448], [-6.212, -6.858, -0.448], [-3.106, -4.959, -0.448], [-3.106, -6.858, -0.448], [-6.212, -9.932, -0.448], [-3.106, -1.885, -0.448], [-3.106, -9.932, -0.448], [-6.212, -1.885, -0.448], [-7.765, -7.446, 0.448], [-7.765, -9.345, 0.448], [-4.659, -7.446, 0.448], [-4.659, -9.345, 0.448], [-4.659, -2.472, 0.448], [-4.659, -4.371, 0.448], [-1.553, -2.472, 0.448], [-1.553, -4.371, 0.448], [-4.659, -4.959, 2.242], [-4.659, -6.858, 2.242], [-1.553, -4.959, 2.242], [-7.765, -6.858, 2.242], [-4.659, -9.932, 2.242], [-1.553, -1.885, 2.242], [-7.765, -9.932, 2.242], [-4.659, -1.885, 2.242], [-6.212, -7.446, 3.138], [-6.212, -9.345, 3.138], [-3.106, -7.446, 3.138], [-3.106, -9.345, 3.138], [-3.106, -2.472, 3.138], [-3.106, -4.371, 3.138], [-6.212, -2.472, 3.138], [-6.212, -4.371, 3.138], [-3.106, -4.959, 4.931], [-3.106, -6.858, 4.931], [-6.212, -4.959, 4.931], [-6.212, -6.858, 4.931], [-3.106, -9.932, 4.931], [-6.212, -1.885, 4.931], [-6.212, -9.932, 4.931], [-3.106, -1.885, 4.931], [-4.657, -7.445, 5.826], [-4.659, -9.343, 5.839], [-7.765, -7.444, 5.825], [-7.765, -9.342, 5.835], [-1.551, -2.468, 5.833], [-1.548, -4.368, 5.832], [-4.659, -2.471, 5.828], [-4.662, -4.371, 5.83], [-7.744, -4.947, 7.624], [-4.668, -4.948, 7.624], [-4.657, 0.012, 7.626], [-1.551, 0.017, 7.636], [-4.658, -1.881, 7.614], [-4.651, -6.85, 7.621], [-1.541, -1.876, 7.629], [-7.764, -6.848, 7.618], [-3.099, -4.335, 8.476], [-6.21, -7.438, 8.499], [-3.099, -7.44, 8.512], [-3.1, -2.435, 8.528], [-3.102, -9.331, 8.536], [-6.204, -2.482, 8.536], [-6.214, -9.334, 8.538], [-6.204, -4.381, 8.569], [-3.084, -4.905, 10.219], [-6.17, -0.011, 10.308], [-6.206, -6.861, 10.288], [-6.139, -1.877, 10.294], [-3.142, -1.835, 10.307], [-3.142, 0.04, 10.347], [-3.102, -6.826, 10.311], [-6.202, -4.947, 10.42], [-4.636, -2.473, 11.225], [-4.688, -7.43, 11.186], [-7.729, -7.445, 11.208], [-4.591, -4.387, 11.291], [-1.586, -4.504, 11.306], [-7.79, -9.322, 11.31], [-4.653, -9.417, 11.297], [-1.518, -2.33, 11.768], [-3.031, -5.404, 12.919], [-3.355, -8.959, 13.155], [-6.558, -9.943, 13.708], [-5.882, -6.564, 14.155], [-4.978, -3.035, 14.361], [-4.919, -8.58, 14.966], [-4.089, -5.176, 15.061], [-3.051, -1.873, 15.122], [-2.194, -3.937, 16.033], [-1.1, -0.701, 16.029], [-3.156, -7.237, 16.076], [-5.183, -4.833, 17.333], [-6.149, -8.208, 17.243], [-4.1, -1.483, 17.32], [-2.184, -0.269, 18.226], [-3.278, -3.599, 18.242], [-4.307, -6.926, 18.216], [-3.43, -8.974, 19.212], [-1.37, -2.361, 19.16], [-2.43, -5.687, 19.191], [-5.398, -6.572, 20.458], [-6.399, -9.864, 20.469], [-4.345, -3.232, 20.473], [-2.439, -1.996, 21.385], [-3.541, -5.337, 21.418], [-4.528, -8.618, 21.469], [-6.749, -0.76, 22.326], [-7.813, -4.128, 22.269], [-8.903, -7.326, 22.452]]}}], "notes_on_the_results": {"notes": ["the search could add or remove atoms at the chemical potentials given, as if from a reservoir, and the interface energy includes what that gained; had the two crystals been their only source, with pure elements left over, the same cells would give 1.78 J/m², or less if those elements reacted in turn"]}, "run_times": ["structure search with the learned potential PET-MAD (184 atoms): 751 s on 16 vCPUs (AMD EPYC).", "structure search with the learned potential PET-MAD (184 atoms): 943 s on 16 vCPUs (AMD EPYC).", "r²SCAN relaxation of a contact's cell in our DFT code (184 atoms): 140 s on 16 vCPUs (AMD EPYC).", "r²SCAN single point of a contact's cell in our DFT code (184 atoms): 125 s on 16 vCPUs (AMD EPYC).", "r²SCAN single point of the bulk semiconductor in our DFT code (4 atoms): 5 s on 16 vCPUs (Intel Xeon).", "r²SCAN single points of the bulk references in our DFT code, 4 runs (2 to 4 atoms): 4 to 8 s each on 8 vCPUs (AMD EPYC, Intel Xeon).", "r²SCAN single points of the bulk references in our DFT code, 2 runs (1 to 2 atoms): 4 to 7 s each on 16 vCPUs (AMD EPYC)."]}